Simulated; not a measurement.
{"formula": "BaCuCrS3", "space_group": "P2_1/m", "property": "Bader charges", "method": {"name": "r²SCAN, with Bader's analysis of the density", "program": "our DFT code", "known_error": "In our tests on over 100 crystals, our DFT code's and VASP's mean charges of an element differed by 0.01 e in the median, and by about 0.3 e at most, in perchlorates, where our DFT code's match a calculation with all the electrons."}, "notes": ["Sites are numbered by element in the order of the structure's list, and are given only where an element's atoms differ by 0.05 e or more.", "A Bader charge is not an oxidation state: in a salt it's usually smaller, and in an alloy it also counts how the atoms share the space.", "Our own script averages the atoms' charges, and gives any maximum of the density on a bond between two like atoms of a non-metal or metalloid to those atoms.", "The remaining notes are on the crystal's structure and ground state.", "r²SCAN can choose the wrong magnetic order, or give one to a crystal that really has none."], "caution": "The crystal's structure or ground state is in some doubt; see the notes after the results.", "structure": {"cell": {"a": 7.805, "b": 3.808, "c": 8.749, "beta": 108.74}, "sites": [["Ba", "2e", 0.2183, 0.25, 0.2595], ["Cu", "2e", 0.0811, 0.25, 0.5933], ["Cr", "2e", 0.6715, 0.25, 0.1483], ["S", "2e", 0.1255, 0.25, 0.8657], ["S", "2e", 0.5331, 0.25, 0.8601], ["S", "2e", 0.7617, 0.25, 0.4454]], "relaxed_in": "r²SCAN", "starting_structure": "a calculated one from the Alexandria database"}, "values": {"mean_charges_e": {"Ba": 1.46, "Cu": 0.43, "Cr": 1.41, "S": -1.1}, "charges_of_unlike_sites_e": {"S1": -1.14, "S2": -1.07, "S3": -1.09}, "mean_basin_volumes_Å3": {"Ba": 25.6, "Cu": 11.9, "Cr": 10.1, "S": 25.2}}, "ground_state": {"method": "r²SCAN", "program": "our DFT code", "energy_above_hull_meV_per_atom": 9, "magnetic_order": "antiferromagnetic"}, "notes_on_the_results": {"notes": ["The remaining notes are on the crystal's structure and ground state.", "Without a U, the gap in r²SCAN of a compound with moments on an open d shell can be several times too narrow."]}, "run_times": {"this_property": ["Our DFT code, r²SCAN single point with Bader charges (24 atoms, 80 k-points, spin-polarised): 36 s on 16 vCPUs (AMD EPYC)."]}}